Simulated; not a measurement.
{"formula": "Pd12Pt5Ag", "space_group": "C2/m", "property": "plasma frequency and Fermi velocity", "method": {"name": "r²SCAN", "program": "The DFT code and BoltzTraP2 26.3.1", "known_error": "In our tests on 28 metals, its plasma frequencies missed the measured ones by 13% in the median and were mostly too high, most of all in the magnets Fe and FeSn, at 1.7 and 2.6 times the measured."}, "notes": ["BoltzTraP2 interpolated the bands from 13340 irreducible k-points. The sums over the Fermi surface are at 300 K, without spin–orbit coupling. The plasma frequency is Drude's, unscreened. All electrons are taken to have one mean free path λ, which isn't calculated. Correlations that make electrons heavier are left out.", "These are the figures of the magnetic order that is given, and can change much with that order.", "The remaining notes are on the crystal's structure and ground state.", "The magnetic orders were compared without spin–orbit coupling, which is strong on Pt, and can change which is lowest."], "caution": "Some of these results are doubtful; see the notes after them.", "structure": {"cell": {"a": 14.455, "b": 8.32, "c": 4.813, "beta": 109.65}, "sites": [["Pd", "4g", 0, 0.3329, 0], ["Pd", "4h", 0, 0.1648, 0.5], ["Pd", "8j", 0.1663, 0.167, 0.9987], ["Pd", "8j", 0.1672, 0.3338, 0.503], ["Pt", "2a", 0, 0, 0], ["Pt", "4i", 0.1653, 0, 0.4951], ["Pt", "4i", 0.3314, 0, 0.9901], ["Ag", "2d", 0, 0.5, 0.5]], "relaxed_in": "r²SCAN", "starting_structure": "a calculated one from the Alexandria database"}, "values": {"plasma_frequency_eV": 4.79, "rms_fermi_velocity_1e5_m_per_s": 3.21, "resistivity_times_mean_free_path_1e-16_ohm_m2": 9.02, "lowest_plasma_frequency_eV": 4.25, "highest_plasma_frequency_eV": 5.17, "resistivity_times_mean_free_path_along_best_axis_1e-16_ohm_m2": 7.75, "resistivity_times_mean_free_path_along_worst_axis_1e-16_ohm_m2": 11.4, "spin_polarisation_of_current_percent": 20}, "ground_state": {"method": "r²SCAN", "program": "dft", "energy_above_hull_meV_per_atom": 15, "magnetic_order": "ferromagnetic"}, "notes_on_the_results": {"notes": ["The plasma frequency is 5.17 eV along b, 4.89 at 8° from a and 4.25 at 8° from the normal to the ab plane, with a root mean square of 4.79.", "The resistivity times λ is 7.75 × 10⁻¹⁶ Ω m² along b, 8.62 at 6° from a and 11.4 at 6° from the normal to the ab plane, with a harmonic mean of 9.02.", "The mean plasma frequency is 3.71 eV for the majority spin and 3.03 eV for the minority spin, which add in squares. In these sums the two spins have 0.39 and 0.90 states per eV and atom, with root-mean-square velocities of 4.53 and 2.43 × 10⁵ m/s. With one relaxation time, the current's spin polarisation is 20%, in favour of the majority spin.", "These figures aren't quite converged: between the two densest k-meshes that were used, the lowest, the middle and the highest plasma frequency differ by 0.16, 0.17 and 0.18 eV, and their root mean square by 4%.", "The remaining notes are on the crystal's structure and ground state.", "DFT often gives a metal weak moments that the real one lacks, so this one's may not be real.", "Spin–orbit coupling takes the ground state's density of states at the Fermi level from 1.26 to 1.58 per eV per atom. So large a change may come from a sharp peak, and is then unreliable.", "Spin–orbit coupling takes the ground state's largest spin moment from 0.45 to 0.15 μB."]}, "run_times": {"this_property": ["r²SCAN single point with band energies, 99 runs (18 atoms, 768 k-points, spin-polarised): from 87 s to 6.8 min (both of those: bands at 234 k-points) on 16 vCPUs, summing to 5.7 h.", "BoltzTraP2, band interpolation and Boltzmann transport, 4 runs (18 atoms): from 18 s (36 bands, 88 irreducible k-points) to 43 s (38 bands, 1,586 irreducible k-points) on 4 vCPUs (Intel Xeon), summing to 1.8 min.", "BoltzTraP2, band interpolation and Boltzmann transport, 2 runs (18 atoms, 38 bands): 90 s (4,666 irreducible k-points) and 10 min (13,340 irreducible k-points) on 32 vCPUs.", "Together these used 97 vCPU-hours."]}}